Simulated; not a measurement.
{"material": "amorphous SiO₂/largely crystalline HfO₂ with an oxide layer of 50% In and 50% Sn", "family": "dipole layers between amorphous silica and largely crystalline hafnia", "design": {"dopant": "Sn", "codopant": "In", "share": 50}, "added_cations_1e14_per_cm2": {"In": 3.63, "Sn": 3.63}, "method": "Learned potentials made this structure. NEP89 quenched the two films, and PET-MAD relaxed them, and then, with every mass set to 25 u, melted the middle of the stack at 5000 K, held it at 3200 K for 4.5 ps, cooled it to 1400 K in 9 ps and then to 100 K, and relaxed it. r²SCAN at 500 eV (PAW, Γ point, dipole correction) then relaxed it for up to 12 steps, towards 0.12 eV/Å. Atoms tagged 0 stayed where the potentials put them, and those tagged 2 moved as one body. The undoped stacks' and crystalline oxides' values were calculated beforehand in the DFT code, with the same PAW files. A threshold shift is the vacuum step of a blank, which is the same stack with a layer of HfO₂, less this stack's.", "check_against_measurements": "This method missed its check: for six elements, differences between mean shifts were 0.32 V off, where 0.25 was allowed and predicting no change gives 0.44. That supports a large change's direction, and not its size. The other quantities are unchecked. No measured shift was compared for In. No measured shift was compared for Sn.", "limits": "There is no silicon channel, gate metal or fixed charge, and the layer was put at the interface by hand. The potentials have no explicit long-range electrostatics. PET-MAD's energies favour large dipoles more than r²SCAN's do, so it probably exaggerates differences between layers. The slab's free faces can set its gap. The melt's height is fixed by an assumed volume for each oxide, which the added thickness mostly repeats.", "note": "This is one small glass. Its step scatters from glass to glass by 0.6 to 1.2 V, depending on the layer, so only the mean of many is a prediction. A state's shares are as the DFT code divides it among the atoms, and another division would give other shares.", "zero_of_the_shifts": "The blank only adds HfO₂ to HfO₂, which should shift nothing, yet its vacuum step lies 0.26 ± 0.05 V from that of the stack with no layer, for an unknown cause. So the zero of these shifts is unsure by about that much, and those from the blank were mostly more negative than the measured ones. This layer's mean shift is negative from the blank and positive from the stack with no layer, so the calculation doesn't show which way it moves a threshold.", "threshold_shift_of_all_cells_V": {"mean": -0.106, "standard_error": 0.069, "cells": 125, "mean_from_the_stack_with_no_layer": 0.149}, "r2SCAN": {"vacuum_step_hafnia_less_silica_eV": -0.943, "slab_gap_eV": 2.311, "highest_filled_state_shares": {"O": 0.96, "Si": 0.0, "Hf": 0.01, "Sn": 0.01, "In": 0.02}, "lowest_empty_state_shares": {"O": 0.57, "Si": 0.01, "Hf": 0.04, "Sn": 0.26, "In": 0.11}, "threshold_shift_V": -0.753, "largest_force_left_eV_per_angstrom": 0.605, "dopants": {"In": {"effective_coordination_number": 4.66, "oxygen_bond_angstrom": 2.128, "share_of_its_oxygens_on_Si": 0.0, "share_of_its_oxygens_on_Hf": 0.76}, "Sn": {"effective_coordination_number": 4.79, "oxygen_bond_angstrom": 2.023, "share_of_its_oxygens_on_Si": 0.06, "share_of_its_oxygens_on_Hf": 0.71}}, "Si_O_Si_bridges": 47, "oxygens_on_one_Si": 2, "O_O_bonds": 0}, "structure_from_the_learned_potentials": {"cell_angstrom": [10.5, 10.5, 29.0], "elements": "O O O O O Si Si O O O O O O O Si O O Si O O O Si Si Si Si O O Si O O O Si O Si O O O O O O O Si O O O Si O Si O O Si Si O O Si O Si O O Si Si O O O Si O Si O O Si O Si O O O O Hf Hf O Hf Hf O O O O O O O O Hf O O Hf Hf O Hf O Hf Hf O O O Hf O Hf Hf O Hf O Hf O O O O Hf O Hf Hf O Hf O Hf O Hf O O O O O O O O O O O O O O O Hf Hf Hf O O O Sn O O O O Sn O In O Sn O Sn O O In In O O O In O", "tags": "0001000011000001111000010111010011111001001001101011111011010011100111102112122122111112222121222111112112221121221212221112111222121122212121121111111111111111111111", "positions_angstrom": [[8.595, 2.858, 5.151], [7.49, 2.323, 7.461], [4.572, 2.184, 7.746], [4.486, 6.267, 11.969], [8.938, 7.068, 8.403], [7.246, 3.088, 6.052], [4.482, 1.883, 6.156], [7.182, 4.684, 6.335], [7.927, 2.991, 11.549], [4.737, 0.123, 9.402], [0.291, 10.341, 7.816], [3.583, 8.041, 5.699], [9.866, 8.601, 6.11], [5.073, 6.066, 6.263], [10.054, 2.414, 5.753], [10.007, 4.667, 11.489], [1.959, 5.53, 11.985], [4.568, 1.734, 9.341], [3.154, 2.126, 10.078], [5.875, 2.416, 5.472], [7.478, 7.368, 6.301], [3.532, 6.531, 6.303], [8.811, 2.454, 8.383], [4.556, 7.881, 11.727], [6.568, 6.095, 6.838], [8.828, 3.789, 9.255], [2.37, 9.787, 10.338], [2.814, 2.302, 11.685], [2.935, 6.519, 7.824], [3.44, 4.963, 9.88], [10.207, 0.818, 5.415], [3.209, 9.513, 6.287], [3.77, 3.596, 12.105], [10.152, 8.811, 11.624], [0.046, 7.256, 11.513], [3.061, 0.812, 12.368], [9.0, 1.154, 9.305], [2.65, 5.409, 5.49], [6.499, 6.269, 8.459], [5.769, 2.245, 10.356], [4.184, 0.282, 5.911], [2.167, 3.931, 6.031], [0.99, 5.73, 9.54], [8.343, 9.506, 7.928], [10.048, 2.59, 7.363], [7.681, 6.785, 9.443], [6.372, 1.673, 13.122], [9.527, 10.202, 8.825], [7.829, 5.675, 10.622], [0.786, 3.398, 5.327], [3.46, 5.083, 11.51], [2.395, 9.874, 11.965], [9.973, 9.407, 10.139], [4.347, 8.146, 10.118], [0.613, 5.803, 11.127], [2.064, 4.099, 7.665], [3.647, 9.432, 9.4], [3.346, 8.664, 12.51], [1.741, 9.798, 5.691], [8.611, 4.25, 10.777], [8.673, 8.107, 7.134], [3.147, 9.31, 7.889], [0.934, 9.507, 16.28], [5.956, 8.547, 12.235], [7.282, 9.116, 11.488], [3.262, 2.797, 5.626], [2.335, 5.307, 8.736], [7.363, 8.201, 10.153], [7.402, 0.846, 18.078], [6.813, 1.768, 11.538], [8.68, 8.916, 12.345], [0.245, 10.005, 6.226], [3.852, 2.792, 23.782], [5.022, 8.211, 18.12], [4.248, 10.475, 15.648], [1.411, 2.791, 23.843], [1.092, 9.786, 18.521], [2.56, 4.54, 23.417], [9.06, 8.04, 21.828], [0.81, 3.122, 14.115], [10.472, 6.29, 22.318], [9.101, 9.796, 23.779], [4.864, 0.888, 18.353], [6.687, 2.538, 16.151], [5.975, 8.192, 15.282], [2.422, 3.321, 19.571], [9.571, 7.198, 15.646], [9.1, 2.795, 23.781], [6.659, 2.793, 23.836], [2.559, 1.04, 23.416], [6.34, 1.043, 22.017], [7.689, 6.416, 19.708], [7.806, 4.542, 23.41], [4.034, 4.621, 19.628], [1.41, 9.789, 23.841], [10.473, 2.792, 22.312], [9.063, 1.049, 21.825], [8.894, 1.002, 19.6], [3.385, 1.251, 19.714], [6.404, 4.459, 18.725], [2.851, 6.854, 15.589], [2.471, 8.31, 17.95], [2.559, 8.039, 23.418], [4.046, 3.225, 17.154], [0.899, 4.699, 19.285], [5.221, 6.293, 22.308], [6.336, 4.543, 22.019], [7.807, 8.041, 23.41], [4.323, 5.697, 17.792], [6.153, 2.488, 18.111], [3.812, 1.043, 21.831], [1.238, 1.627, 15.408], [6.66, 6.293, 23.834], [3.853, 9.795, 23.788], [8.981, 8.013, 19.687], [3.811, 8.046, 21.831], [3.557, 7.985, 19.672], [7.809, 1.043, 23.408], [1.088, 1.042, 22.027], [10.475, 9.79, 22.312], [10.206, 6.108, 20.224], [8.366, 4.44, 19.845], [4.882, 2.76, 20.119], [5.222, 2.792, 22.309], [9.466, 4.506, 18.182], [7.283, 6.047, 16.539], [10.18, 3.022, 20.157], [1.086, 4.543, 22.031], [1.412, 6.29, 23.849], [3.855, 6.293, 23.785], [0.832, 9.633, 12.418], [6.66, 9.793, 23.836], [7.557, 8.291, 17.951], [5.018, 9.62, 20.256], [9.057, 4.548, 21.826], [3.808, 4.546, 21.828], [9.101, 6.292, 23.79], [7.599, 2.582, 19.757], [1.088, 8.037, 22.029], [6.249, 9.808, 18.719], [5.221, 9.793, 22.313], [6.243, 6.454, 18.233], [1.319, 5.255, 17.31], [6.337, 8.044, 22.019], [9.325, 1.756, 14.592], [3.122, 4.947, 16.361], [2.47, 6.019, 19.774], [2.177, 0.985, 18.129], [10.016, 0.679, 17.905], [10.027, 4.44, 14.65], [7.781, 8.056, 15.907], [5.023, 6.41, 20.169], [3.148, 1.494, 16.325], [7.801, 9.756, 20.018], [7.36, 1.34, 14.79], [2.52, 9.808, 20.013], [10.158, 0.442, 15.9], [8.256, 10.07, 15.478], [10.298, 9.867, 20.171], [4.078, 8.51, 16.083], [9.15, 5.163, 16.262], [10.344, 8.063, 18.29], [1.333, 2.672, 12.211], [2.494, 3.873, 14.833], [1.004, 7.384, 16.586], [7.216, 0.216, 11.193]]}, "structure_after_r2SCAN": {"cell_angstrom": [10.5, 10.5, 29.0], "elements": "O O O O O Si Si O O O O O O O Si O O Si O O O Si Si Si Si O O Si O O O Si O Si O O O O O O O Si O O O Si O Si O O Si Si O O Si O Si O O Si Si O O O Si O Si O O Si O Si O O O O Hf Hf O Hf Hf O O O O O O O O Hf O O Hf Hf O Hf O Hf Hf O O O Hf O Hf Hf O Hf O Hf O O O O Hf O Hf Hf O Hf O Hf O Hf O O O O O O O O O O O O O O O Hf Hf Hf O O O Sn O O O O Sn O In O Sn O Sn O O In In O O O In O", "tags": "0001000011000001111000010111010011111001001001101011111011010011100111102112122122111112222121222111112112221121221212221112111222121122212121121111111111111111111111", "positions_angstrom": [[8.595, 2.858, 5.151], [7.49, 2.323, 7.461], [4.572, 2.184, 7.746], [4.4, 6.266, 12.016], [8.938, 7.068, 8.403], [7.246, 3.088, 6.052], [4.482, 1.883, 6.156], [7.182, 4.684, 6.335], [7.838, 2.998, 11.567], [4.734, 0.113, 9.418], [0.291, 10.341, 7.816], [3.583, 8.041, 5.699], [9.866, 8.601, 6.11], [5.073, 6.066, 6.263], [10.054, 2.414, 5.753], [9.931, 4.628, 11.471], [1.878, 5.565, 11.937], [4.556, 1.723, 9.311], [3.14, 2.119, 10.0], [5.875, 2.416, 5.472], [7.478, 7.368, 6.301], [3.532, 6.531, 6.303], [8.811, 2.454, 8.383], [4.504, 7.89, 11.808], [6.568, 6.095, 6.838], [8.766, 3.786, 9.258], [2.335, 9.812, 10.301], [2.625, 2.326, 11.54], [2.935, 6.519, 7.824], [3.43, 4.984, 9.882], [10.207, 0.818, 5.415], [3.209, 9.513, 6.287], [3.572, 3.586, 12.086], [10.107, 8.762, 11.572], [-0.071, 7.201, 11.436], [2.868, 0.89, 12.333], [9.012, 1.156, 9.308], [2.65, 5.409, 5.49], [6.499, 6.269, 8.459], [5.778, 2.297, 10.23], [4.184, 0.282, 5.911], [2.167, 3.931, 6.031], [0.946, 5.68, 9.498], [8.343, 9.506, 7.928], [10.048, 2.59, 7.363], [7.669, 6.81, 9.436], [5.916, 1.687, 12.912], [9.527, 10.202, 8.825], [7.786, 5.702, 10.621], [0.786, 3.398, 5.327], [3.378, 5.094, 11.508], [2.308, 9.92, 11.922], [9.972, 9.37, 10.098], [4.296, 8.148, 10.183], [0.54, 5.768, 11.073], [2.064, 4.099, 7.665], [3.638, 9.425, 9.409], [3.262, 8.721, 12.503], [1.741, 9.798, 5.691], [8.507, 4.254, 10.767], [8.673, 8.107, 7.134], [3.147, 9.31, 7.889], [0.202, 9.289, 15.433], [5.953, 8.548, 12.205], [7.253, 9.163, 11.447], [3.262, 2.797, 5.626], [2.335, 5.307, 8.736], [7.343, 8.235, 10.119], [6.479, 0.931, 16.821], [6.678, 1.792, 11.5], [8.654, 8.934, 12.295], [0.245, 10.005, 6.226], [2.933, 2.853, 22.942], [4.099, 8.263, 17.295], [3.581, 10.429, 15.187], [0.491, 2.852, 23.003], [0.26, 9.757, 17.694], [1.64, 4.602, 22.577], [8.141, 8.101, 20.988], [-0.03, 2.959, 13.422], [9.552, 6.351, 21.478], [8.181, 9.857, 22.939], [4.033, 1.032, 17.637], [6.292, 3.141, 15.535], [5.057, 8.013, 14.515], [1.542, 3.328, 18.72], [8.602, 6.974, 14.842], [8.181, 2.856, 22.941], [5.739, 2.854, 22.996], [1.639, 1.101, 22.576], [5.42, 1.104, 21.178], [6.787, 6.5, 18.914], [6.886, 4.603, 22.57], [3.12, 4.688, 18.856], [0.491, 9.85, 23.001], [9.554, 2.853, 21.472], [8.143, 1.11, 20.985], [8.086, 1.065, 18.66], [2.475, 1.336, 18.894], [5.492, 4.554, 18.05], [1.94, 6.768, 14.789], [1.539, 8.206, 17.205], [1.64, 8.1, 22.578], [3.371, 3.249, 16.345], [-0.014, 4.721, 18.496], [4.302, 6.354, 21.468], [5.416, 4.604, 21.179], [6.887, 8.103, 22.57], [3.424, 5.742, 17.018], [5.252, 2.668, 17.312], [2.893, 1.104, 20.991], [0.528, 1.37, 14.525], [5.74, 6.354, 22.994], [2.933, 9.856, 22.948], [8.05, 8.095, 18.828], [2.891, 8.108, 20.991], [2.664, 8.024, 18.874], [6.89, 1.104, 22.568], [0.168, 1.103, 21.187], [9.555, 9.851, 21.472], [9.284, 6.15, 19.387], [7.455, 4.521, 19.021], [3.99, 2.845, 19.322], [4.302, 2.853, 21.469], [8.558, 4.588, 17.385], [6.304, 6.002, 15.792], [9.281, 3.028, 19.318], [0.166, 4.604, 21.191], [0.493, 6.351, 23.009], [2.936, 6.354, 22.945], [0.77, 9.574, 12.369], [5.741, 9.854, 22.996], [6.627, 8.313, 17.101], [4.165, 9.656, 19.391], [8.138, 4.609, 20.986], [2.889, 4.608, 20.988], [8.181, 6.353, 22.95], [6.742, 2.561, 18.797], [0.168, 8.098, 21.19], [5.281, 9.898, 17.762], [4.302, 9.854, 21.473], [5.334, 6.527, 17.451], [0.511, 5.206, 16.572], [5.418, 8.105, 21.179], [8.631, 1.668, 13.993], [2.281, 4.938, 15.605], [1.555, 6.034, 19.016], [1.355, 0.969, 17.254], [9.191, 0.618, 16.986], [9.314, 4.33, 14.074], [6.898, 7.94, 15.098], [4.112, 6.485, 19.353], [2.373, 1.54, 15.485], [6.897, 9.939, 18.99], [6.73, 1.385, 14.703], [1.631, 9.858, 19.195], [9.467, 0.191, 15.0], [7.464, 9.942, 14.744], [9.401, 9.925, 19.314], [3.149, 8.44, 15.247], [7.957, 4.829, 15.416], [9.419, 8.094, 17.452], [1.074, 2.628, 11.716], [1.65, 3.579, 14.324], [0.01, 7.206, 15.81], [7.186, 0.26, 11.185]]}, "run_times": ["melt and quench of 2 cells with the learned potential PET-MAD, 64 runs (166 atoms): 2,500 to 6,075 s each on 4 vCPUs (AMD EPYC, Intel Xeon).", "r²SCAN relaxation, 127 runs (166 atoms): 131 to 1,155 s each on 16 vCPUs (AMD EPYC, Intel Xeon).", "HSE06 single point, 4 runs (166 atoms): 437 to 1,219 s each on 16 vCPUs (AMD EPYC, Intel Xeon)."]}